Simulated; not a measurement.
{"series": "Exchange of hydroxide, oxide or water for C₂H₄O₃, to give M(IV) with 1 × glycolate, at a net charge of +2", "what_changes": "the element M", "about": "These values are gathered from the members' own records, and the series may have further members that aren't given here. A pair of members is compared in the methods that have both. The methods disagree on it if two put it in opposite orders, each by more than any stated margin, and it's otherwise too close to tell if one is within that margin. Signs are counted likewise. A percentage is null where the mean size is within the margin. Agreement between methods doesn't show that they're right.", "quantities": [{"quantity": "log₁₀ K of exchange, with 12 outer waters", "methods_and_checks": ["Single points in def2-TZVPD and SMD water, with any CCSD(T) in a local approximation (DLPNO) and near its basis limit, on B3LYP-D4's structures and vibrations of the lowest forms that a learned potential proposed, at 25 °C. Any CCSD(T) has ωB97M-V's outer waters. All methods share their arrangements, which scatter by about 6 kJ/mol a solute, so small differences between members may be chance. We found too few measured constants of this sort to check it. As a rough guide, this is the check of our binding constants. Against 553 binding constants that were measured, or follow from measured constants, ωB97M-V's values with 12 outer waters were 2.5 powers of ten off on average (50% of their mean size), with a mean error of +1.8.", {"for": ["Ti"], "about": "The local approximation can err more for a metal's oxo ions than for other species. On seven such reactions it was within 0.04 eV of canonical CCSD(T) for four, and off by 1.0, 2.2 and 2.3 powers of ten for the rest, the last being for HMnO₄'s pKa with no outer waters, which it puts at −2.0 against the canonical −4.3 (about 50% off)."}], "members": [{"member": "Ti", "note": "[TiO(H₂O)₅]²⁺ + C₂H₄O₃ ⇌ [Ti(C₂H₃O₃)(OH)(H₂O)₄]²⁺ + H₂O.", "ωB97M-V": 1.6, "PBE0-D3(BJ)": 2.0, "r²SCAN-D4": 3.2}, {"member": "Zr", "note": "[Zr(OH)₂(H₂O)₆]²⁺ + C₂H₄O₃ ⇌ [Zr(C₂H₃O₃)(OH)(H₂O)₅]²⁺ + 2 H₂O.", "ωB97M-V": 7.0, "PBE0-D3(BJ)": 8.9, "r²SCAN-D4": 7.1, "CCSD(T)": 8.0}, {"member": "Hf", "note": "[Hf(OH)₂(H₂O)₆]²⁺ + C₂H₄O₃ ⇌ [Hf(C₂H₂O₃)(H₂O)₆]²⁺ + 2 H₂O.", "ωB97M-V": 7.8, "PBE0-D3(BJ)": 8.1, "r²SCAN-D4": 7.2, "CCSD(T)": 9.2}]}, {"quantity": "log₁₀ K of exchange, with no outer waters", "methods_and_checks": ["Single points in def2-TZVPD and SMD water, with any CCSD(T) in a local approximation (DLPNO) and near its basis limit, on B3LYP-D4's structures and vibrations of the lowest forms that a learned potential proposed, at 25 °C. Each species' form was chosen by ωB97M-V, allowing for outer waters, and so needn't be its lowest without them, or in another method. We found too few measured constants of this sort to check it. As a rough guide, this is the check of our binding constants. Against 553 binding constants that were measured, or follow from measured constants, ωB97M-V's values with no outer waters were 9.3 powers of ten off on average (185% of their mean size), with a mean error of +9.3.", {"for": ["Ti"], "about": "The local approximation can err more for a metal's oxo ions than for other species. On seven such reactions it was within 0.04 eV of canonical CCSD(T) for four, and off by 1.0, 2.2 and 2.3 powers of ten for the rest, the last being for HMnO₄'s pKa with no outer waters, which it puts at −2.0 against the canonical −4.3 (about 50% off)."}], "members": [{"member": "Ti", "note": "[TiO(H₂O)₅]²⁺ + C₂H₄O₃ ⇌ [Ti(C₂H₃O₃)(OH)(H₂O)₄]²⁺ + H₂O.", "ωB97M-V": -1.5, "PBE0-D3(BJ)": 0.3, "r²SCAN-D4": 1.7, "LC-ωPBE-D3(BJ)": -2.0}, {"member": "Zr", "note": "[Zr(OH)₂(H₂O)₆]²⁺ + C₂H₄O₃ ⇌ [Zr(C₂H₃O₃)(OH)(H₂O)₅]²⁺ + 2 H₂O.", "ωB97M-V": 5.1, "PBE0-D3(BJ)": 5.1, "r²SCAN-D4": 4.3, "LC-ωPBE-D3(BJ)": 6.0, "CCSD(T)": 6.1}, {"member": "Hf", "note": "[Hf(OH)₂(H₂O)₆]²⁺ + C₂H₄O₃ ⇌ [Hf(C₂H₂O₃)(H₂O)₆]²⁺ + 2 H₂O.", "ωB97M-V": 6.3, "PBE0-D3(BJ)": 6.7, "r²SCAN-D4": 5.9, "LC-ωPBE-D3(BJ)": 7.2, "CCSD(T)": 7.7}]}, {"quantity": "the product's shortest bond from the centre to that ligand, in Å", "methods_and_checks": ["B3LYP-D4 in C-PCM water, with no outer waters. Each species' form was chosen by ωB97M-V, allowing for outer waters, and so needn't be its lowest without them, or in another method."], "members": [{"member": "Ti", "note": "In [Ti(C₂H₃O₃)(OH)(H₂O)₄]²⁺.", "B3LYP-D4": 1.765}, {"member": "Zr", "note": "In [Zr(C₂H₃O₃)(OH)(H₂O)₅]²⁺.", "B3LYP-D4": 2.116}, {"member": "Hf", "note": "In [Hf(C₂H₂O₃)(H₂O)₆]²⁺.", "B3LYP-D4": 1.999}]}]}